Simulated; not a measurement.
{"formula": "Ti2Ta3Nb2", "space_group": "C2/m", "property": "Bader charges", "method": {"name": "r²SCAN, with Bader's analysis of the density", "program": "our DFT code", "known_error": "In our tests on over 100 crystals, our DFT code's and VASP's mean charges of an element differed by 0.01 e in the median, and by about 0.3 e at most, in perchlorates, where our DFT code's match a calculation with all the electrons."}, "notes": ["Sites are numbered by element in the order of the structure's list, and are given only where an element's atoms differ by 0.05 e or more.", "A Bader charge is not an oxidation state: in a salt it's usually smaller, and in an alloy it also counts how the atoms share the space.", "Our own script averages the atoms' charges, and gives any maximum of the density on a bond between two like atoms of a non-metal or metalloid to those atoms.", "Electrons between the atoms, as in an electride, count as an atom's unless the density has a maximum there.", "The values leave out spin–orbit coupling."], "structure": {"cell": {"a": 18.941, "b": 4.643, "c": 2.841, "beta": 95.39}, "sites": [["Ti", "4i", 0.1443, 0, 0.4642], ["Ta", "2a", 0, 0, 0], ["Ta", "4i", 0.2872, 0, 0.8872], ["Nb", "4i", 0.4288, 0, 0.2811]], "relaxed_in": "r²SCAN", "starting_structure": "a calculated one from the Alexandria database"}, "values": {"mean_charges_e": {"Ti": 0.98, "Ta": -0.56, "Nb": -0.15}, "charges_of_unlike_sites_e": {"Ta1": -0.5, "Ta2": -0.59}, "mean_basin_volumes_Å3": {"Ti": 11.8, "Ta": 21.1, "Nb": 18.6}}, "ground_state": {"method": "r²SCAN", "program": "our DFT code", "energy_above_hull_meV_per_atom": 43, "magnetic_order": "none"}, "run_times": {"this_property": ["Our DFT code, r²SCAN single point with Bader charges (7 atoms, 768 k-points): 20 s on 16 vCPUs (AMD EPYC)."]}}